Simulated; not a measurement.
{"formula": "CsYbAlTe3", "space_group": "Cmcm", "property": "plasma frequency and Fermi velocity", "method": {"name": "r²SCAN+rVV10", "program": "The DFT code and BoltzTraP2 26.3.1", "known_error": "In our tests on 28 metals, its plasma frequencies missed the measured ones by 13% in the median and were mostly too high, most of all in the magnets Fe and FeSn, at 1.7 and 2.6 times the measured."}, "notes": ["BoltzTraP2 interpolated the bands from 599 irreducible k-points. The sums over the Fermi surface are at 300 K, without spin–orbit coupling. The plasma frequency is Drude's, unscreened. All electrons are taken to have one mean free path λ, which isn't calculated. Correlations that make electrons heavier are left out.", "r²SCAN+rVV10 puts ytterbium's filled 4f states too high, so the real crystal may be a semiconductor, with no Fermi surface.", "The remaining notes are on the crystal's structure and ground state.", "r²SCAN binds trivalent Yb too weakly, by about 0.6 eV for each Yb atom beyond its usual error, and divalent YbCl₂ by 0.4, in our tests against measurement."], "caution": "Some of these results are doubtful; see the notes after them.", "structure": {"cell": {"a": 4.415, "b": 16.855, "c": 11.81}, "sites": [["Cs", "4c", 0, 0.2594, 0.25], ["Yb", "4a", 0, 0, 0], ["Al", "4c", 0, 0.5428, 0.25], ["Te", "4c", 0, 0.9454, 0.25], ["Te", "8f", 0, 0.3756, 0.5642]], "relaxed_in": "r²SCAN+rVV10", "starting_structure": "a calculated one from the Open Quantum Materials Database"}, "values": {"plasma_frequency_eV": 0.8, "rms_fermi_velocity_1e5_m_per_s": 1.57, "resistivity_times_mean_free_path_1e-16_ohm_m2": 216, "lowest_plasma_frequency_eV": 0.12, "highest_plasma_frequency_eV": 1.27, "resistivity_times_mean_free_path_along_best_axis_1e-16_ohm_m2": 91.2, "resistivity_times_mean_free_path_along_worst_axis_1e-16_ohm_m2": null}, "ground_state": {"method": "r²SCAN+rVV10", "program": "dft", "energy_above_hull_meV_per_atom": 29, "magnetic_order": "none"}, "notes_on_the_results": {"notes": ["The plasma frequency is 1.27 eV along a, 0.55 along c and 0.12 along b, with a root mean square of 0.80. On their own k-mesh, these sums have 0.37 states per eV and atom at the Fermi level.", "The resistivity times λ is 91.2 × 10⁻¹⁶ Ω m² along a, 367 along c and 5000 along b, with a harmonic mean of 216. A product of over 999 isn't given as a value, since it is only rough, and the k-mesh's noise can make it far too low.", "A plasma frequency under 0.2 eV may be mostly the k-mesh's noise.", "The remaining notes are on the crystal's structure and ground state.", "r²SCAN puts ytterbium's filled 4f states too high, which often closes a gap. In that functional the crystal's electrons nearly fill whole bands, so the real one may well be a semiconductor.", "Spin–orbit coupling takes the ground state's density of states at the Fermi level from 0.43 to 1.92 per eV per atom. So large a change may come from a sharp peak, and is then unreliable."]}, "run_times": {"this_property": ["r²SCAN+rVV10 single point with band energies, 7 runs (12 atoms, 120 k-points): from 21 s (bands at 96 k-points) to 61 s (bands at 320 k-points) on 16 vCPUs (Intel Xeon), summing to 5.4 min.", "BoltzTraP2, band interpolation and Boltzmann transport, 4 runs (12 atoms, 16 bands): from 5 s (96 irreducible k-points) to 8 s (599 irreducible k-points) on 4 vCPUs (Intel Xeon), summing to 27 s.", "Together these used 88 vCPU-minutes."]}}